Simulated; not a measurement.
{"formula": "HfMn4Ga", "space_group": "F-43m", "property": "magnetic moments under pressure", "method": {"name": "r²SCAN, from cells of slightly less and more volume with the shape and atoms relaxed, at 0 K", "program": "dft", "known_error": "In our tests of r²SCAN on three strongly magnetic metals, the net moment's fall with pressure was within 12% of the measured one in two of them, but three times too small in YFe₂, and in 29 crystals whose d ln m/d ln V was 1 or more, another meta-GGA found no magnetic order in half, and typically differed by a factor of two in the rest."}, "notes": ["r²SCAN can give V, Cr or Mn moments that are too large, or that the real metal lacks, and may then make it far too soft. In one test, on ten metals in which a third or more of the atoms were of those elements and had at least 1 μB, three bulk moduli were 24 to 43% below the measured ones, and the rest within 18%.", "The values leave out spin–orbit coupling.", "The remaining notes are on the crystal's structure and ground state.", "r²SCAN can give a metal moments that are too large, or that the real one lacks, and can choose the wrong order."], "caution": "Some of these results are doubtful; see the notes after them.", "structure": {"cell": {"a": 7.013}, "sites": [["Hf", "4a", 0, 0, 0], ["Mn", "16e", 0.6234, 0.6234, 0.6234], ["Ga", "4c", 0.25, 0.25, 0.25]], "relaxed_in": "r²SCAN", "starting_structure": "a calculated one from the Alexandria database"}, "values": {"log_moment_slope_with_log_volume": 1.99, "hydrostatic_bulk_modulus_GPa": 77.7}, "ground_state": {"method": "r²SCAN", "program": "dft", "energy_above_hull_meV_per_atom": 126, "magnetic_order": "antiferromagnetic"}, "notes_on_the_results": {"notes": ["With 2% less and more volume (steps of 0.02 in ln V), and the shape and atoms relaxed, in the same magnetic order, the pressure changes by +1.78 and −1.33 GPa, which is a bulk modulus of 77.7 GPa.", "The integral of the spin density's size, which is 2.01 μB per atom, changes by −3.78% when squeezed and by +4.19% when stretched, so d ln m/d ln V is 1.99.", "Its elastic constants give a hydrostatic bulk modulus of 82.4 GPa instead, so the modulus and any slopes are rough.", "The remaining notes are on the crystal's structure and ground state.", "In its magnetic order, a distortion strains the crystal by up to 0.9% and shifts atoms by up to 0.03 Å, which is averaged out in the structure that is given."]}, "run_times": {"this_property": ["r²SCAN relaxation in a fixed cell, 7 runs (12 atoms, 490 k-points, spin-polarised): from 19 s (2 steps) to 91 s (3 steps) on 16 vCPUs, summing to 7.3 min."]}}